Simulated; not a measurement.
{"formula": "AgAs2", "space_group": "P2_1/c", "property": "band gap", "method": {"name": "HSE06, without phonons or spin–orbit coupling, but for the values that name the coupling", "program": "dft", "known_error": "In our tests on 80 compounds of Cu or Ag, HSE06 missed the measured gap by 0.35 eV on average, and was usually too narrow."}, "notes": ["HSE06's band edges were sought on its k-mesh, at points where the ground state's bands lie at or near their edges, and where its own levels pointed to a narrower gap. So a place that symmetry doesn't fix is usually taken from those bands, and is only rough.", "Coordinates of k are in the reciprocal axes of the conventional cell."], "values": {"band_gap_eV": 0.95, "gap_type": "indirect", "valence_top_at": "zone-boundary point k = (0.5, 0, 0)", "conduction_bottom_at": "near k = (0.34, 0.42, 0.25)", "least_direct_gap_eV": 1.2, "least_direct_gap_at": "zone-boundary point k = (0.5, 0, 0)", "band_gap_with_spin_orbit_eV": 0.95}, "structure": {"cell": {"a": 6.414, "b": 5.491, "c": 8.444, "beta": 112.67}, "sites": [["Ag", "4e", 0.152, 0.0236, 0.4173], ["As", "4e", 0.2544, 0.7284, 0.7], ["As", "4e", 0.4022, 0.1071, 0.0803]], "relaxed_in": "r²SCAN", "starting_structure": "a calculated one from the Alexandria database"}, "ground_state": {"method": "r²SCAN", "program": "dft", "energy_above_hull_meV_per_atom": 33, "band_gap_eV": 0.56, "magnetic_order": "none"}, "notes_on_the_results": {"notes": ["Spin–orbit coupling doesn't change the gap in r²SCAN on this structure, and so is taken not to change HSE06's."]}, "run_times": {"this_property": ["HSE06 single point with band energies (12 atoms, 80 k-points, bands at 7 k-points): 66 s on 16 vCPUs (AMD EPYC).", "r²SCAN+SOC single point with band energies (12 atoms, 60 k-points, with a search for the band edges over many further k-points): 23 s on 16 vCPUs (AMD EPYC).", "Together these used 24 vCPU-minutes.", "Of these, the runs added for a study of the band edges with spin–orbit coupling (methods run: r²SCAN+SOC) used 6.1 vCPU-minutes.", "A calculation may also rest on runs that weren't added for it."]}}